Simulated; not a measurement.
{"formula": "Na3PS4", "space_group": "P-42_1c", "property": "relaxed structure and ground state", "method": {"name": "r²SCAN+D4", "program": "dft", "in_general": "The crystal is relaxed with density functional theory in a plane-wave PAW code, using r²SCAN+D4, with spin. That is r²SCAN, a meta-GGA functional, with the D4 correction for dispersion forces. DFT starts from a learned potential's guess (PET-MAD or PET-OMat) where that lies near the starting structure, and from the starting structure too where the guess goes far. A few collinear magnetic orders are tried wherever a moment survives, and the relaxation keeps the starting symmetry unless such an order lowers it. All this is at 0 K, for perfectly ordered crystals, without zero-point energy, spin–orbit coupling or a Hubbard U. D4 adds an attraction between pairs of atoms, whose strength goes by their elements, their numbers of neighbours and their estimated charges, and a term for triples. For many elements the pairs' strength can change abruptly with the number of neighbours, which put steps of up to 40 meV per atom in the energies of their measured crystals as we scaled the cells. Such steps turned up with Be, Na, Mg, K, Ca, Cr, Mn, Fe, Co, Ni, Rb, Sr, Tc, Ru, Pd, In, Sn, Cs, Ba, Eu, Re, Os, Tl and Pb, though seldom with some of them. Smaller ones, of up to about 7 meV per atom, also turned up with some of the other elements, most often Mo and W."}, "notes": ["The dispersion term of r²SCAN+D4 can change abruptly with an atom's number of neighbours. As we scaled measured crystals' cells, this put steps of up to 18 meV per atom in the energies of some with Na. We didn't check this crystal or its elements' references for such a step. One could make its cell and energy wrong."], "structure": {"cell": {"a": 6.883, "c": 7.064}, "sites": [["Na", "2a", 0, 0, 0], ["Na", "4d", 0, 0.5, 0.0809], ["P", "2b", 0, 0, 0.5], ["S", "8e", 0.1522, 0.1922, 0.3338]], "relaxed_in": "r²SCAN+D4", "starting_structure": "a measured one from the Crystallography Open Database", "before_relaxation": {"space_group": "P-42_1c", "cell": {"a": 6.959, "c": 7.083}, "sites": [["Na", "2a", 0, 0, 0], ["Na", "4d", 0, 0.5, 0.0719], ["P", "2b", 0, 0, 0.5], ["S", "8e", 0.1545, 0.1859, 0.3339]]}}, "values": {"volume_Å3_per_atom": 20.92, "density_g_per_cm3": 2.26, "formation_energy_eV_per_atom": -1.056, "band_gap_eV": 2.65, "least_direct_gap_eV": 2.65, "magnetic_order": "none"}, "measured": ["Measured at 300 K: a = 6.959 Å and c = 7.083 Å (Nishimura et al., Journal of Materials Chemistry A, 2017; COD 7229732). The relaxed volume is 2.4% smaller. In the measured cell, the relaxed fractional coordinates put every atom within 0.07 Å of its measured place."], "notes_on_the_results": {"notes": ["Relaxed Na₃PS₄: space group P-42_1c, 16 atoms in the primitive cell, 20.92 Å³ per atom, 2.26 g/cm³", "Neighbours: Na1 has 8 S (4 at 2.90 and 4 at 3.41 Å) [NaS₈ triangular dodecahedron]. Na2 has 6 S (2 at 2.80, 2 at 2.94 and 2 at 2.96 Å). P has 4 S at 2.06 Å. S has 1 P at 2.06 Å and 5 Na (4 at 2.80 to 2.96 and 1 at 3.41 Å). The shortest Na–Na distance is 3.49 Å and Na–P 3.49 Å.", "Formation energy: −1.056 eV per atom, from bcc Na (space group Im-3m), black P (space group Cmce; measured enthalpies usually start from red P or else from white P, which lies higher) and orthorhombic S₈ (space group Fddd).", "Magnetism: no moments survive from a start with parallel spins.", "Band gap (r²SCAN+D4): 2.65 eV, direct, at Γ."]}, "run_times": {"this_calculation": ["r²SCAN+D4 single point, 2 runs (16 atoms): 11 s (36 k-points, spin-polarised) and 27 s (108 k-points) on 4 vCPUs.", "r²SCAN+D4 relaxation (16 atoms, 36 k-points, 5 steps): 11 s on 4 vCPUs (AMD EPYC).", "r²SCAN+D4 single point with band energies (16 atoms, 36 k-points, bands at 42 k-points): 17 s on 16 vCPUs (Intel Xeon).", "r²SCAN+D4 single point with band energies (16 atoms, 36 k-points, bands at 3 k-points): 19 s on 4 vCPUs (Intel Xeon).", "Together these used 9.1 vCPU-minutes."]}}